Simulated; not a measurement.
{"formula": "Sr2Cu2O5", "space_group": "Pbam", "property": "surface energy and work function", "of": {"face": "(0 1 0)", "termination": "O, with Sr at 1.06 Å beneath it as cut"}, "method": {"name": "r²SCAN on a slab", "program": "dft", "known_error": "In our r²SCAN tests, work functions were 0.2 eV too low on average and up to 0.7 (37 faces of 16 crystals), and five elements' mean surface energies within 21% of measurement; compounds' are untested."}, "notes": ["The surface stress is rough: in our test on one face of a metal, it went from 0.8 to 1.9 N/m with the mesh and the thickness.", "The cut breaks 29.6 Sr–O (2.66 to 2.92 Å) and 9.9 Cu–O (2.09 Å) bonds per nm², for the two new faces together.", "The slab is bare and stoichiometric. A learned potential (PET-OMat) chose its cut and starting positions, from which r²SCAN relaxed it. A reconstruction may have been missed, and no other thickness was tried."], "caution": "The crystal's structure or ground state is in some doubt; see the notes after the results.", "values": {"surface_energy_J_per_m2": 1.0, "work_function_eV": 5.71, "tensile_surface_stress_averaged_over_directions_N_per_m": -0.7, "outer_atoms_move_out_from_slab_middle_A": {"O": -0.35}}, "structure": {"cell": {"a": 5.481, "b": 10.898, "c": 3.695}, "sites": [["Sr", "4g", 0.2168, 0.1348, 0], ["Cu", "4h", 0.2436, 0.3783, 0.5], ["O", "2b", 0, 0, 0.5], ["O", "4g", 0.2022, 0.4027, 0], ["O", "4h", 0.0105, 0.732, 0.5]], "relaxed_in": "r²SCAN", "starting_structure": "a calculated one from the Materials Project", "slab": {"atoms": 18, "thickness_A": 10.9, "surface_cell": {"a": 3.69, "b": 5.48, "gamma": 90.0}}}, "ground_state": {"method": "r²SCAN", "program": "dft", "energy_above_hull_meV_per_atom": 55, "magnetic_order": "none"}, "notes_on_the_results": {"notes": ["Another cut of this face gives 1.05 J/m².", "The remaining notes are on the crystal's structure and ground state.", "Learned potentials relaxed some other structures of this formula and put them higher, and DFT didn't calculate them, so one may still be lower.", "By the formula's charges, there are holes on its Cu or its anions, which r²SCAN may spread too far. So the real crystal may have moments or a gap, as most other salts with such holes do in our calculations."]}, "run_times": {"this_property": ["The learned potential PET-OMat, first guess at the structure, which DFT may not use (18 atoms): 7 s on 4 vCPUs (AMD EPYC).", "The learned potential PET-OMat, screening and relaxations of candidate slabs, 3 runs (at most 112 atoms): from 84 s (1 face) to 5.1 min (12 faces) on 16 vCPUs, summing to 8.9 min.", "r²SCAN relaxation in a fixed cell, 4 runs (cell with vacuum): from 24 s (18 atoms, 70 k-points, 5 steps) to 88 s (72 atoms, 25 k-points, 6 steps) on 16 vCPUs (AMD EPYC), summing to 3.2 min.", "r²SCAN single point, 8 runs: from 25 s (18 atoms, 900 k-points) to 2.0 min (72 atoms, 64 k-points, cell with vacuum) on 16 vCPUs (AMD EPYC), summing to 6.5 min.", "Together these used 5.0 vCPU-hours.", "These runs were for 4 cuts of its faces together."]}}